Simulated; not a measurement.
{"formula": "Ba5As2", "space_group": "C2/c", "property": "orbital make-up of the electronic states", "method": {"name": "r²SCAN+rVV10, with Löwdin's projections of the states", "program": "our DFT code", "known_error": "In our tests on 61 crystals, our DFT code and VASP agreed within 0.05 eV on a centre and 1 point on a share nine times in ten, but another choice of orbitals often changes a share by 10 to 60% of itself, and typically moves a centre by 0.1 eV, or by 0.3 for an early metal's d and 0.7 for a metal's p."}, "notes": ["Our DFT code projects the states on free atoms' orbitals, made orthogonal by Löwdin's method, and our own script averages over energy, so counts and shares are approximate.", "A shell's centre is the mean energy of the middle 80% of its filled states, over all its element's atoms, and its marks are the means around their 10% and 90% points. Its count includes its share of the bonds, so a formally empty shell has one too.", "Energies are from the Fermi level, and states are counted down to −17 eV. A shell may have gaps between its marks, so its centre is a mean and needn't be a level. Weight in a distant band can pull a mark far out, and the centre too.", "Densities of states are of both spins, and are converged to about 5%, except beside narrow peaks and in dips. Those at the Fermi level are averaged over about 0.1 eV, so beside a steep edge they take in its tail.", "The rest of the states lies in shells that aren't named, such as most elements' outer s, or in no orbital, as between the atoms. Most metals' empty p shells aren't projected on, so their neighbours' counts and shares take in part of that weight.", "The empty d shell of Ba is projected on for the shares, and not for the counts.", "The d shell of Ba is wide enough to take in part of the neighbours' states, so its weight at the Fermi level can be too high.", "These states are calculated without spin–orbit coupling, which would split Ba 5p."], "caution": "The crystal's structure or ground state is in some doubt; see the notes after the results.", "values": {"filled_shells": {"Ba 5p": {"electrons_per_atom": 6.0, "centre_eV": -14.57, "lower_mark_eV": -15.0, "upper_mark_eV": -14.3}, "As 4s": {"electrons_per_atom": 1.8, "centre_eV": -10.2, "lower_mark_eV": -11.0, "upper_mark_eV": -10.0}, "As 4p": {"electrons_per_atom": 4.9, "centre_eV": -2.3, "lower_mark_eV": -2.9, "upper_mark_eV": -1.7}}, "states_at_the_fermi_level_per_eV_per_atom": 0.5, "mean_states_per_eV_per_atom_in_ranges_from_the_fermi_level": {"−1.5 to 0 eV": 0.38, "−0.3 to 0 eV": 0.28, "0 to 0.3 eV": 0.76, "0 to 1.5 eV": 1.19}, "shares_at_the_fermi_level_percent": {"Ba 5d": 80, "As 4p": 4, "As 4s": 1, "the rest": 16}, "states_at_the_fermi_level_per_eV_per_atom_of_its_element": {"Ba 5d": 0.56, "As 4s": 0.012, "As 4p": 0.074}}, "structure": {"cell": {"a": 18.011, "b": 7.531, "c": 8.738, "beta": 97.59}, "sites": [["Ba", "4e", 0, 0.0876, 0.25], ["Ba", "8f", 0.0883, 0.3945, 0.9234], ["Ba", "8f", 0.2189, 0.0774, 0.33], ["As", "8f", 0.1061, 0.1941, 0.5893]], "relaxed_in": "r²SCAN+rVV10", "starting_structure": "a calculated one from the Alexandria database"}, "ground_state": {"method": "r²SCAN+rVV10", "program": "our DFT code", "energy_above_hull_meV_per_atom": 31, "magnetic_order": "ferromagnetic", "kind_of_order_is_decided_in_this_method": false}, "notes_on_the_results": {"notes": ["Within 1.5 eV of the Fermi level the density of states, per eV and atom and averaged over about 0.1 eV, is highest (1.49) at +0.85 eV. Within 1.5 eV of the Fermi level it is lowest (0.055) at the lower end of that range.", "The remaining notes are on the crystal's structure and ground state.", "DFT often gives a metal weak moments that the real one lacks, so this one's may not be real."]}, "run_times": {"this_property": ["Our DFT code, r²SCAN+rVV10 single point with density of states, 2 runs (14 atoms, 100 k-points, 800-point k-mesh for the density of states, spin-polarised): 4.0 to 5.0 min each on 16 vCPUs (AMD EPYC).", "Of these, the runs added for the analysis of the shells (methods run: r²SCAN+rVV10) used 64 vCPU-minutes.", "Of these, the runs added for the analysis of the Fermi level (methods run: r²SCAN+rVV10) used 80 vCPU-minutes.", "A calculation may also rest on runs that weren't added for it."]}}